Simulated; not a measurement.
{"formula": "Ti5RhSb2", "space_group": "I4/mcm", "property": "relaxed structure and formation energy", "method": {"name": "r²SCAN", "program": "dft", "known_error": "On compounds other than oxides and halides in our tests, it missed measured formation enthalpies by 0.06 eV per atom and volumes by 1.6% on average. Its competing phases and elements may have used one too. Put on one zero, their energies agreed within 0.13 meV per atom in nine of ten, but about one magnetic run in fifty ended in another state."}, "notes": ["A learned potential took the relaxation's first steps, and DFT finished it. No distortion of lower symmetry was looked for, except any that an order of spins or orbitals brings, so the crystal may be unstable against one.", "The values with spin–orbit coupling rest on a further run, with no atom moved and the spins started along c. All the others leave it out.", "The hull is built from a list of measured and predicted phases of these elements, in the same method. Most of those were relaxed by a learned potential and then loosely by DFT, which in a few left the potential's cell as it was.", "In our tests the cohesive energies of 22 transition metals missed by 0.4 eV per atom on average, and a compound carries its elements' errors in proportion.", "The states at the Fermi level are averaged over about 0.1 eV.", "A label such as Ti1 counts that element's sites, in the structure's order.", "The formation energy is relative to ω-Ti (lower in r²SCAN than its usual form), fcc Rh and rhombohedral Sb.", "Our list of phases has no other structure of this formula, so none was compared."], "caution": "Some of these results are doubtful; see the notes after them.", "values": {"formation_energy_eV_per_atom": -0.58, "energy_above_hull_meV_per_atom": 46, "cohesive_energy_eV_per_atom": 4.82, "band_gap_eV": 0.0, "states_at_fermi_level_per_eV_per_atom": 1.03, "unenhanced_sommerfeld_coefficient_mJ_per_K2_per_mol_of_atoms": 2.43, "density_g_per_cm3": 6.8, "volume_Å3_per_atom": 17.88, "magnetic_order": "antiferromagnetic", "kind_of_order_is_decided_in_this_method": true, "net_moment_μB_per_formula_unit": 0.0, "formation_energy_with_spin_orbit_eV_per_atom": -0.579, "band_gap_with_spin_orbit_eV": 0.0, "states_at_fermi_level_with_spin_orbit_per_eV_per_atom": 1.03, "dimensions_of_bonding": 3, "is_polar": false, "nearest_neighbours_Å": {"Rh–Rh": 2.62, "Ti–Ti": 2.62, "Ti–Rh": 2.67, "Ti–Sb": 2.74}, "neighbours": {"Ti1": "10 Ti (2 at 2.62 and 8 at 3.38 Å) and 4 Sb at 2.74 Å", "Ti2": "2 Rh at 2.67 Å, 4 Sb (2 at 2.80 and 2 at 3.08 Å) and 9 Ti at 3.03 to 3.38 Å", "Rh": "2 Rh at 2.62 Å and 8 Ti at 2.67 Å", "Sb": "10 Ti (2 at 2.74, 4 at 2.80 and 4 at 3.08 Å)"}, "shortest_distances_of_other_pairs_Å": {"Sb–Sb": 3.67}, "lowest_mixture_of_other_formulas": [{"formula": "Ti2Sb", "space_group": "I4/mmm", "share_of_atoms": 0.625, "formation_energy_eV_per_atom": -0.546, "structure_is_from": "the Materials Project"}, {"formula": "Ti2Rh", "space_group": "I4/mmm", "share_of_atoms": 0.25, "formation_energy_eV_per_atom": -0.667, "structure_is_from": "the Materials Project"}, {"formula": "TiRhSb", "space_group": "F-43m", "share_of_atoms": 0.125, "formation_energy_eV_per_atom": -0.941, "structure_is_by_analogy": true}], "energy_above_that_mixture_meV_per_atom": 46}, "measured": ["Measured: volume 18.26 Å³/atom (diffraction)."], "structure": {"cell": {"a": 10.449, "c": 5.241}, "sites": [["Ti", "4b", 0, 0.5, 0.25], ["Ti", "16k", 0.0731, 0.2104, 0], ["Rh", "4a", 0, 0, 0.25], ["Sb", "8h", 0.1632, 0.6632, 0]], "relaxed_in": "r²SCAN", "before_relaxation": {"source": "a calculated one from the Materials Project", "space_group": "I4/mcm", "cell": {"a": 10.495, "c": 5.236}, "sites": [["Ti", "4b", 0, 0.5, 0.25], ["Ti", "16k", 0.0733, 0.2108, 0], ["Rh", "4a", 0, 0, 0.25], ["Sb", "8h", 0.1634, 0.6634, 0]]}}, "notes_on_the_results": {"notes": ["The relaxed crystal is itself among the listed phases, one from the Materials Project, and the Materials Project or the COD lists a sample in its space group.", "DFT often gives a metal weak moments that the real one lacks, so this one's may not be real."]}, "run_times": {"relaxation_and_ground_state": ["r²SCAN single point, 3 runs (16 atoms): from 16 s (160 k-points, light settings) to 23 s (160 k-points, spin-polarised, light settings) on 4 vCPUs (AMD EPYC), summing to 60 s.", "r²SCAN single point, 25 runs (spin-polarised): from 15 s (16 atoms, 320 k-points) to 55 s (32 atoms, 160 k-points) on 16 vCPUs (AMD EPYC), summing to 12 min.", "r²SCAN relaxation, 2 runs (spin-polarised, 4 steps): 29 s (16 atoms, 160 k-points) and 50 s (32 atoms, 72 k-points) on 16 vCPUs (AMD EPYC).", "r²SCAN single point, 7 runs (16 atoms, 160 k-points, spin-polarised, light settings): 41 s to 3.1 min each on 16 vCPUs (AMD EPYC), summing to 13 min.", "r²SCAN single point with band energies (32 atoms, 160 k-points, bands at 72 k-points, spin-polarised): 2.0 min on 16 vCPUs (AMD EPYC).", "r²SCAN single point with density of states (32 atoms, 32 k-points, 256-point k-mesh for the density of states, spin-polarised): 43 s on 16 vCPUs (AMD EPYC).", "r²SCAN+SOC single point with density of states (32 atoms, 32 k-points, 256-point k-mesh for the density of states): 22 min on 16 vCPUs (AMD EPYC).", "Together these used 14 vCPU-hours."]}}